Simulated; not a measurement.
{"formula": "Al2Mo3O12", "space_group": "Pbcn", "property": "point defect", "of": {"defect": "interstitial Al"}, "method": {"name": "DD-RSH-CAM supercell at one k-point, with the atoms held where r²SCAN left them after a search in PBEsol, and corrected for its size", "program": "VASP 6.6.1, with our DFT code for the band gap and the permittivities, and pydefect 0.10.1 for the correction", "known_error": "This sort of defect wasn't checked systematically, but donors' levels deeper than 0.1 eV were 0.4 eV from measured ones on average, and anion vacancies' 0.2 eV."}, "notes": ["Charges from +3 to −1 were calculated, in a supercell of 68 atoms whose images lie 9.0 Å apart. There, at one mean-value k-point, away from Γ, VASP relaxed 15 defect structures with PBEsol, and then, with r²SCAN, the best at each charge that the defect held. A relaxation stops, often at its first step in the second functional, once it is predicted to gain under 4 meV more in the first or 8 meV in the second, and that gain is counted. One that runs out of steps may have up to 50 meV left. The size correction (after Kumagai and Oba) uses a static permittivity of 6.3 to 6.7 by axis.", "Each charge's spin was chosen in PBEsol, at a k-point that splits degenerate levels, so a higher one may be the true one. Only its likeliest places were calculated, so a lower one may have been missed. Only the nearest neighbours are listed, so longer bonds may be left out.", "The remaining notes are on the crystal's structure and ground state.", "In a wide-gap oxide of Ti, V, Nb, Ta, Mo or W, the gap in r²SCAN is typically 0 to 15% below the measured edge of absorption, by our tests."], "caution": "Some of these results are doubtful; see the notes after them.", "structure": {"cell": {"a": 12.541, "b": 9.048, "c": 9.13}, "sites": [["Al", "8d", 0.1195, 0.2502, 0.0356], ["Mo", "4c", 0, 0.5242, 0.25], ["Mo", "8d", 0.1452, 0.1019, 0.3799], ["O", "8d", 0.0208, 0.1796, 0.4239], ["O", "8d", 0.0628, 0.3652, 0.8825], ["O", "8d", 0.0965, 0.4102, 0.1667], ["O", "8d", 0.1401, 0.0906, 0.9069], ["O", "8d", 0.1722, 0.1365, 0.1935], ["O", "8d", 0.2439, 0.1802, 0.4929]], "relaxed_in": "r²SCAN", "starting_structure": "a calculated one from the Materials Project"}, "values": {"host_band_gap_eV": 7.47, "stable_charges": null, "transition_levels": [{"charges": "+3/+2", "above_valence_band_eV": 3.26, "below_conduction_band_eV": 4.22}, {"charges": "+2/0", "above_valence_band_eV": null, "below_conduction_band_eV": null}]}, "ground_state": {"method": "r²SCAN", "program": "our DFT code", "energy_above_hull_meV_per_atom": 0, "magnetic_order": "none"}, "notes_on_the_results": {"notes": ["VASP then ran DD-RSH-CAM on five of the defect's structures and on the perfect cell, with the atoms held. Those are the states that were stable in r²SCAN or might become so, and the hybrid hasn't tested any other charge. The valence-band top is the perfect cell's highest level, moved by r²SCAN's step from its k-point to the true top, and the gap of 7.5 eV is DD-RSH-CAM's by our DFT code. DD-RSH-CAM's share of exact exchange falls from 100% at short range to 33% at long range, which is the inverse of the crystal's electronic permittivity, and is half way between at 0.4 Å. Where a band edge is made of d levels whose shell isn't full, DD-RSH-CAM's gap can be far too wide: by 1 to 3 eV in the monoxides from MnO to NiO (Liu et al., 2020, J. Phys.: Condens. Matter 32, 015502). In our tests it is 0.7 eV too wide in TiO₂, whose shell is empty, and in LiCoO₂, whose cobalt has no moment, it is 6.5 eV where HSE06 gives 4.2.", "At a charge of +1 it was run only without spin, between two states that have spin. So a lower state there may have been missed, and the level that skips it isn't settled.", "As the Fermi level rises through the gap, the defect's charge seems to go from +3 to +2, then 0. (+3/+2) lies 3.26 eV above the valence-band top and 4.22 eV below the conduction-band bottom. (+2/0) isn't settled, and came out 4.79 eV above the valence-band top and 2.68 eV below the conduction-band bottom. It takes more than one electron at once (negative U), and there the charge +1 lies 0.65 eV higher. No negative state was found to be stable in the gap.", "Counting from the valence-band top, the study from r²SCAN's energies, in HSE06's gap of 5.3 eV, has (+3/+2) at 1.94 eV; (+2/0) at 3.84 eV. That puts (+3/+2) 3.35 eV and (+2/0) 1.44 eV below HSE06's conduction-band bottom.", "At a charge of +3, it has 4 O at 1.77 to 1.81 Å. At a charge of +2, with one unpaired electron and 89% of the atoms' spin on one Mo, it has 5 O at 1.81 to 2.08 Å. At a charge of 0, with one unpaired electron and 87% of the atoms' spin on three Mo, it has 4 O at 1.77 to 1.81 Å.", "At a charge of 0, DD-RSH-CAM leaves a force of 1.5 eV/Å, net of any in the perfect cell, on an atom, so that state might gain up to some tenths of an eV by relaxing."]}, "run_times": {"this_property": ["Our DFT code, r²SCAN DFPT permittivity and Born charges with their ground state (68 atoms, 8 k-points, further k-points of its own for the field's response): 70 s on 16 vCPUs (AMD EPYC).", "Our DFT code, RPA@r²SCAN dielectric matrix at one q-point with its ground state (68 atoms, 1 k-point, 4,322 empty bands, 100 eV screening cutoff): 6.1 min on 16 vCPUs (AMD EPYC).", "Our DFT code, DD-RSH-CAM single point (68 atoms, 4 k-points): 4.2 min on 32 vCPUs (AMD EPYC).", "Our DFT code, DD-RSH-CAM's screened stand-in single point with band energies (68 atoms, 4 k-points, bands at 2 k-points): 6.2 min on 32 vCPUs (AMD EPYC).", "Our DFT code, r²SCAN single point (68 atoms, 8 k-points): 30 s on 4 vCPUs (Intel Xeon).", "Our DFT code, HSE06 single point with band energies (68 atoms, 4 k-points, bands at 2 k-points): 4.0 min on 32 vCPUs (AMD EPYC).", "Our DFT code, r²SCAN single point with band energies (68 atoms, 24 k-points, bands at 4 k-points): 24 s on 16 vCPUs (AMD EPYC).", "Our DFT code, r²SCAN DFPT Γ-point phonons, permittivity and Born charges with their ground state (68 atoms, 8 k-points, further k-points of its own for the field's response): 5.5 min on 16 vCPUs (AMD EPYC).", "pydefect, finite-size charge corrections, 20 runs: 2 to 5 s each on 4 vCPUs, summing to 54 s.", "Its runs, timed or not, include those on the perfect crystal, and the semilocal search for the defect's structures."]}}